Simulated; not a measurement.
{"formula": "BN", "space_group": "P6_3/mmc", "property": "point defect", "of": {"defect": "Ir on B's site"}, "method": {"name": "DD-RSH-CAM supercell at one k-point, with the atoms relaxed from where r²SCAN+rVV10 left them after a search in PBEsol, and corrected for its size", "program": "VASP 6.6.1, with our DFT code for the band gap and the permittivities, and pydefect 0.10.1 for the correction", "known_error": "Only four levels of V to Ni in semiconductors were checked, which were 0.5 eV from measured ones on average and up to 1.2; those tests had no relaxation in the hybrid and no 4d or 5d guest. This method failed a later check on impurities of many sorts, though it would have passed without the cases in Ge. It missed 6 of 24 measured levels, and we allowed at most a fifth. With each missed one put at a band edge, it was off by 19% of the gap on average, and a guess of mid-gap by 28%. That leaves out 82 more, which it hadn't settled or hadn't been run for. Of the 17 in hosts other than Ge it missed 3, and was off by 14%, against that guess's 25%."}, "notes": ["Charges from +2 to −4 were calculated, in a supercell of 96 atoms whose images lie 9.9 Å apart. There, at one mean-value k-point, away from Γ, VASP relaxed 18 defect structures with PBEsol, and then, with r²SCAN+rVV10, the best at each charge that the defect held. A relaxation stops, often at its first step in the second functional, once it is predicted to gain under 4 meV more in the first or 8 meV in the second, and that gain is counted. One that runs out of steps may have up to 50 meV left. The size correction (after Kumagai and Oba) uses a static permittivity of 3.2 to 6.3 by axis.", "Each charge's spin was chosen at a k-point that splits degenerate levels, and in PBEsol unless another came close there, so a higher one may be the true one. An electron that might trap itself beside it wasn't sought. Only the nearest neighbours are listed, so longer bonds may be left out.", "Spin–orbit coupling is left out, though it is strong in the 5d shell of Ir, so any level or spin that involves that shell is less sure.", "The remaining notes are on the crystal's structure and ground state.", "The gap in r²SCAN+rVV10 is typically 20 to 30% too narrow, by our tests."], "caution": "Some of these results are doubtful; see the notes after them.", "structure": {"cell": {"a": 2.501, "c": 6.526}, "sites": [["B", "2c", "1/3", "2/3", 0.25], ["N", "2d", "1/3", "2/3", 0.75]], "relaxed_in": "r²SCAN+rVV10", "starting_structure": "a measured one from the Crystallography Open Database"}, "values": {"stable_charges": null, "transition_levels": null}, "ground_state": {"method": "r²SCAN+rVV10", "program": "our DFT code", "energy_above_hull_meV_per_atom": 0, "magnetic_order": "none"}, "notes_on_the_results": {"notes": ["The defect's levels aren't settled, since at a charge of +1 and 0 the whole cell rearranged. Started from the same rearrangement, the perfect supercell gains nothing that matters in PBEsol, so the rearrangement is the defect's own, and reaches too far for this cell. The study goes on without counting those runs of the defect, so none of the numbers below is settled. That leaves no calculated state at a charge of +1 and 0, though one there may be stable. It may lie far lower, so any formation energy below may be far too high, and any charge beyond those that were calculated is a guess.", "VASP then relaxed the perfect cell and seven of the defect's structures in DD-RSH-CAM, on the same lattice but without dispersion forces. The perfect cell's atoms hardly moved. The valence-band top is the perfect cell's highest level, moved by r²SCAN's step from its k-point to the true top, and the gap of 6.7 eV is DD-RSH-CAM's by our DFT code. DD-RSH-CAM's share of exact exchange falls from 100% at short range to 26% at long range, which is the inverse of the crystal's electronic permittivity, and is half way between at 0.3 Å.", "As the Fermi level rises through the gap, the defect's charge goes from +2 to −1, then −2, then −3. (+2/−1) isn't settled: at a charge of +1, a state that holds its electron may be missing. The charge of +2 may not be stable at all, since the state at a charge of 0 may lie lower. The charge of −1 may not be stable at all, since the state at a charge of +1 may lie lower. (−1/−2) lies 5.42 eV above the valence-band top and 1.32 eV below the conduction-band bottom. (−2/−3) lies 5.98 eV above the valence-band top and 0.76 eV below the conduction-band bottom.", "Counting from the valence-band top, the study from r²SCAN+rVV10's energies, in HSE06's gap of 5.5 eV, has (+2/−1) unsettled at 1.91 eV; (−1/−2) at 4.67 eV; (−2/−3) at 5.11 eV. That puts (−1/−2) 0.85 eV and (−2/−3) 0.41 eV below HSE06's conduction-band bottom.", "At a charge of −1, with one unpaired electron and 62% of the atoms' spin on one Ir, it has 4 N at 1.97 to 2.23 Å and 1 B at 2.19 Å, where B had 3 N at 1.44 Å, and lies 1.4 Å off the site. At a charge of −2, it has 4 N at 2.00 to 2.15 Å and 2 B at 2.18 to 2.22 Å, where B had 3 N at 1.44 Å, and lies 1.4 Å off the site. At a charge of +2, it has 4 N at 1.86 to 2.07 Å, where B had 3 N at 1.44 Å, and lies 1.1 Å off the site. At a charge of −3, with one unpaired electron and 60% of the atoms' spin on one Ir, it has 4 N at 2.07 to 2.20 Å and 3 B at 2.14 to 2.21 Å, where B had 3 N at 1.44 Å, and lies 1.0 Å off the site, and one N atom has moved 0.9 Å off its site.", "The defect's own relaxation in DD-RSH-CAM gained 0.09 eV at +2, 0.06 eV at −1, 0.06 eV at −2, 0.07 eV at −3 and 0.07 eV at −4.", "At a charge of −2 the defect can capture a hole from the valence-band top, which frees 5.42 eV. Its luminescence isn't settled, since its levels aren't, so these numbers are only for information. The atoms then move, by 5.4 amu^½ Å in mass-weighted distance, and give 0.94 eV to phonons, so the emission peaks at 4.47 eV. Of that relaxation, 0.12 eV is the correction for the cell's size, mostly for the ions' polarisation beyond it. The motion and its forces are only those within the cell. By the forces that set off that motion, the phonons' mean energy is 85 meV, and so the Huang–Rhys factor is 11. That makes the band 0.67 eV wide at half its height in the cold, and 0.69 eV at 300 K. The two states' parabolas cross 5.3 eV up, which is the classical barrier to capture without light. Any error in DD-RSH-CAM's gap passes into these energies.", "At a charge of +1 and 0 at least one starting structure didn't settle, or rearranged the whole cell, and is left out. Where Ir has a partly filled d or f shell, its levels are less sure, since its starting structures and spins come from semilocal functionals, and a hybrid too can misplace such a shell.", "These further numbers aren't settled. States at a charge of +1 and 0 aren't counted, since the whole cell rearranged before the hybrid's own relaxation. If they are counted, then by DD-RSH-CAM's own states, at +2, +1, 0, −1, −2, −3 and −4, (+2/+1) lies 0.42 eV above the valence-band top, (+1/0) lies 1.73 eV above the valence-band top and (0/−1) lies 1.76 eV below the conduction-band bottom.", "No functional gave this defect settled charges or levels, so there are none to compare.", "Across a series of dopants on B's site in this crystal, r²SCAN+rVV10, HSE06 and DD-RSH-CAM mostly agree on the trend of the levels that all three give as values. Among 12 dopants, 66 pairs of those levels have the same charges and lie at least 5% of the gap apart in some functional, and all three put 54 of these pairs in the same order. That leaves out any level that one of them doesn't settle, on which they may agree less. On whether a dopant can turn positive, negative, both or neither anywhere in the gap, they agree for 9 of the 9 whose stable charges all three give."]}, "run_times": {"this_property": ["Our DFT code, r²SCAN DFPT permittivity and Born charges with their ground state (4 atoms, 324 k-points, further k-points of its own for the field's response): 16 s on 4 vCPUs (Intel Xeon).", "Our DFT code, RPA@r²SCAN dielectric matrix at one q-point with its ground state (4 atoms, 18 k-points, 317 empty bands, 150 eV screening cutoff): 2 s on 4 vCPUs (AMD EPYC).", "Our DFT code, DD-RSH-CAM single point (4 atoms, 192 k-points): 3 s on 16 vCPUs (AMD EPYC).", "Our DFT code, DD-RSH-CAM's screened stand-in single point with band energies (4 atoms, 192 k-points, bands at 6 k-points): 11 s on 16 vCPUs (AMD EPYC).", "Our DFT code, r²SCAN single point, 2 runs (4 atoms): 3 s (324 k-points) and 7 s (1,350 k-points) on 4 vCPUs.", "Our DFT code, r²SCAN single point with band energies, 4 runs (4 atoms): from 2 s (720 k-points, bands at 4 k-points) to 4 s (324 k-points, bands at 140 k-points) on 4 vCPUs, summing to 12 s.", "Our DFT code, HSE06 single point with band energies (4 atoms, 192 k-points, bands at 6 k-points): 12 s on 16 vCPUs (AMD EPYC).", "Our DFT code, r²SCAN DFPT Γ-point phonons, permittivity and Born charges with their ground state (4 atoms, 324 k-points, further k-points of its own for the field's response): 8 s on 4 vCPUs (Intel Xeon 6975P-C).", "pydefect, finite-size charge corrections, 30 runs: 2 to 4 s each on 4 vCPUs, summing to 85 s.", "Its runs, timed or not, include those on the perfect crystal, and the semilocal search for the defect's structures."]}}